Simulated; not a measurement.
{"material": "amorphous Al₀.₇Si₀.₃O₁.₆₅ on InP", "family": "amorphous insulators on silicon, germanium and other cubic channels", "design": {"channel": "InP", "host": "Al", "guest": "Si", "share": 0.3, "nitrogen": 0}, "what": "one periodic stack of amorphous Al₀.₇Si₀.₃O₁.₆₅ and InP(001), with two interfaces", "formula": "Al44In48O116P40Si19", "method": "A stack is periodic, with two abrupt interfaces on InP(001), and has no native oxide, interlayer, hydrogen or fixed charge. Both of the channel's faces end in In. The insulator has just enough extra anions to take the electrons of the faces' cut bonds. The insulator was melted and quenched between the faces by the learned potential PET-MAD, with every mass set to 25 u, under restraints that keep the channel whole, its back bonds free of anions, the anions apart and the film unpolarised. Then r²SCAN relaxed it for up to about eight steps at one k-point, with the channel's inner planes held, and lined up the two sides by the potentials at their atoms. The insulator's edges are medians over 6 cells of the glass alone, which PET-MAD quenched and r²SCAN relaxed. They are from PBE0 with 1/ε∞ of exact exchange, in one snapshot of PET-MAD's zero-point and 300 K vibrations. The channel's edges are HSE06's at r²SCAN's lattice, with the valence edge raised as spin–orbit coupling raises r²SCAN's. The code is our DFT code, but for the channel's lattice and spin–orbit shift and the glass's ε∞, which are VASP's.", "check_against_measurements": {"summary": "This method failed its check, against internal photoemission from one group on 12 channels and photoemission from seven groups on silicon. Between channels, a change in the insulator's conduction edge over the channel's valence edge was 0.68 eV off (root mean square), where 0.5 was allowed and predicting no change gives 0.70. A change of insulator was 0.69 eV off for electrons, against 0.64, and 0.87 for holes, against 0.92. Without silica, both were about twice as far off as predicting no change. Against internal photoemission, the conduction edges of insulators other than silica lay 0.5 eV too low on silicon, on average, and 0.5 eV too high on germanium. Barriers for holes were 0.7 eV too high on average, and Al₂O₃'s and HfO₂'s on silicon 0.9 to 2.3 eV too high. Nine of the alloy channels weren't compared, SiGe among them. The channel's gap, which the barrier for electrons subtracts, is unchecked, as are the density, the permittivity and the bonds.", "properties": {}}, "caveats": ["The potential feels no long-range field, and it sets where the ions near the interface end up, and so the interface's dipole. Melting eight pairs again in r²SCAN moved their mean barriers by up to 0.7 eV, and the standard errors leave that out.", "A stack has a gap if r²SCAN gives it over 0.3 eV at its one k-point. The others are averaged in, and the mean is unsound if they are the majority.", "By our own rule, a cell is partly crystallised if its cations' strongest Bragg peak is over half a perfect crystal's. Glassy ones have 0.15 to 0.4 of it, and some lie between.", "The hybrid's gaps of these glasses can miss those of real films by about 2 eV either way. Silica's is 9.9 eV against a measured 8.9 (Afanas'ev and Stesmans, 2000)."], "against_photoemission": "This very pair wasn't compared. In the check's Al₂O₃ on InP, the insulator's conduction edge over the channel's valence edge is within 0.1 eV of one group's measured value, and the barrier for holes is 1.08 eV above what follows from that group's gap of the insulator. This design may miss by another amount.", "this_stack": {"electron_barrier_ev": 3.478, "hole_barrier_ev": 3.061, "r2scan_gap_at_one_k_point_ev": 1.558}, "mean_of_all_stacks": {"electron_barrier_ev": 3.497, "hole_barrier_ev": 3.041, "percent_with_a_gap": 100.0}, "partly_crystallised": false, "strongest_bragg_peak_of_the_cations": 0.153, "mean_atom_of_the_channel_faces": {"bonds_to_insulator_anions": 2.312, "bonds_to_insulator_cations": 0.5, "bonds_along_the_face": 0.0, "share_with_under_four_bonds": 0.0}, "largest_force_left_ev_angstrom": 0.044, "quench_ps": 14.1, "structure_from_learned_potential": {"lattice_angstrom": [[11.81, 0.0, 0.0], [0.0, 11.81, 0.0], [0.0, 0.0, 33.072]], "sites_fractional": [["In", 0.9938, 0.0181, 0.4514], ["In", 0.2374, 0.2683, 0.4435], ["In", 0.9703, 0.5018, 0.4485], ["In", 0.2714, 0.7891, 0.436], ["In", 0.502, 0.0103, 0.4337], ["In", 0.7471, 0.248, 0.4512], ["In", 0.5049, 0.4957, 0.4468], ["In", 0.7298, 0.7464, 0.4586], ["P", 0.113, 0.3945, 0.4034], ["P", 0.3679, 0.1425, 0.3997], ["P", 0.115, 0.8921, 0.4011], ["P", 0.379, 0.6266, 0.4034], ["P", 0.6219, 0.3656, 0.4018], ["P", 0.8736, 0.1349, 0.4029], ["P", 0.6274, 0.8671, 0.4001], ["P", 0.8695, 0.6463, 0.4049], ["In", 0.0006, 0.2531, 0.3578], ["In", 0.2492, 0.0064, 0.3569], ["In", 0.0012, 0.754, 0.3579], ["In", 0.2509, 0.5053, 0.3577], ["In", 0.5013, 0.2516, 0.3551], ["In", 0.7517, 0.0015, 0.3588], ["In", 0.5035, 0.748, 0.3559], ["In", 0.7504, 0.5048, 0.3606], ["P", 0.125, 0.125, 0.3125], ["P", 0.375, 0.375, 0.3125], ["P", 0.125, 0.625, 0.3125], ["P", 0.375, 0.875, 0.3125], ["P", 0.625, 0.125, 0.3125], ["P", 0.875, 0.375, 0.3125], ["P", 0.625, 0.625, 0.3125], ["P", 0.875, 0.875, 0.3125], ["In", 0.0, 0.0, 0.2678], ["In", 0.25, 0.25, 0.2678], ["In", 0.0, 0.5, 0.2678], ["In", 0.25, 0.75, 0.2678], ["In", 0.5, 0.0, 0.2678], ["In", 0.75, 0.25, 0.2678], ["In", 0.5, 0.5, 0.2678], ["In", 0.75, 0.75, 0.2678], ["P", 0.125, 0.375, 0.2232], ["P", 0.375, 0.125, 0.2232], ["P", 0.125, 0.875, 0.2232], ["P", 0.375, 0.625, 0.2232], ["P", 0.625, 0.375, 0.2232], ["P", 0.875, 0.125, 0.2232], ["P", 0.625, 0.875, 0.2232], ["P", 0.875, 0.625, 0.2232], ["In", 0.0, 0.25, 0.1785], ["In", 0.25, 0.0, 0.1785], ["In", 0.0, 0.75, 0.1785], ["In", 0.25, 0.5, 0.1785], ["In", 0.5, 0.25, 0.1785], ["In", 0.75, 0.0, 0.1785], ["In", 0.5, 0.75, 0.1785], ["In", 0.75, 0.5, 0.1785], ["P", 0.125, 0.125, 0.1339], ["P", 0.375, 0.375, 0.1339], ["P", 0.125, 0.625, 0.1339], ["P", 0.375, 0.875, 0.1339], ["P", 0.625, 0.125, 0.1339], ["P", 0.875, 0.375, 0.1339], ["P", 0.625, 0.625, 0.1339], ["P", 0.875, 0.875, 0.1339], ["In", 0.005, 0.0004, 0.091], ["In", 0.2617, 0.2416, 0.0885], ["In", 0.0054, 0.4939, 0.0887], ["In", 0.2514, 0.7441, 0.0876], ["In", 0.5052, 0.9963, 0.0911], ["In", 0.7642, 0.2414, 0.0881], ["In", 0.5051, 0.4923, 0.0906], ["In", 0.7603, 0.7419, 0.0907], ["P", 0.1325, 0.3599, 0.0426], ["P", 0.3882, 0.1132, 0.0421], ["P", 0.1279, 0.8813, 0.0469], ["P", 0.3827, 0.6131, 0.0465], ["P", 0.6272, 0.3608, 0.0466], ["P", 0.9088, 0.1304, 0.0406], ["P", 0.6418, 0.8781, 0.0498], ["P", 0.8882, 0.6268, 0.0437], ["In", 0.0795, 0.2015, 0.991], ["In", 0.2854, 0.9574, 0.0013], ["In", 0.9911, 0.7794, 0.9988], ["In", 0.2227, 0.5177, 0.0047], ["In", 0.5314, 0.221, 0.9984], ["In", 0.7751, 0.9947, 0.0073], ["In", 0.5214, 0.7405, 0.0107], ["In", 0.7448, 0.502, 0.0102], ["Al", 0.4504, 0.3405, 0.6077], ["Al", 0.2869, 0.4076, 0.549], ["O", 0.9297, 0.5411, 0.7425], ["O", 0.3498, 0.6242, 0.6973], ["O", 0.9505, 0.052, 0.7462], ["O", 0.6422, 0.8639, 0.588], ["O", 0.8942, 0.3231, 0.9033], ["Al", 0.3761, 0.21, 0.527], ["O", 0.287, 0.0196, 0.6429], ["Al", 0.969, 0.9234, 0.7687], ["Al", 0.9653, 0.0921, 0.6961], ["O", 0.0766, 0.533, 0.8062], ["O", 0.6917, 0.1412, 0.9813], ["Si", 0.3428, 0.9508, 0.5164], ["O", 0.8231, 0.4191, 0.4655], ["Si", 0.1477, 0.2605, 0.897], ["O", 0.8489, 0.1794, 0.8386], ["Al", 0.838, 0.9147, 0.9127], ["Al", 0.385, 0.8356, 0.9267], ["O", 0.3663, 0.9903, 0.9144], ["Si", 0.1365, 0.2906, 0.7017], ["O", 0.815, 0.9188, 0.7799], ["Si", 0.2141, 0.8005, 0.5722], ["Al", 0.0955, 0.8736, 0.6568], ["O", 0.6993, 0.4584, 0.8688], ["O", 0.3527, 0.2797, 0.5726], ["Al", 0.924, 0.9368, 0.5341], ["O", 0.6408, 0.5954, 0.4586], ["O", 0.0388, 0.995, 0.6706], ["O", 0.6573, 0.2955, 0.8188], ["O", 0.644, 0.0851, 0.4583], ["O", 0.1071, 0.8327, 0.6029], ["O", 0.5813, 0.6231, 0.7011], ["Al", 0.4994, 0.3298, 0.6883], ["Al", 0.6928, 0.6101, 0.9367], ["Al", 0.5852, 0.7999, 0.6323], ["Si", 0.4048, 0.3043, 0.9047], ["Al", 0.3342, 0.8828, 0.6426], ["Al", 0.7866, 0.0427, 0.7465], ["Si", 0.6948, 0.7005, 0.7034], ["O", 0.6667, 0.0464, 0.5455], ["O", 0.68, 0.0601, 0.6257], ["O", 0.3248, 0.7899, 0.6], ["Al", 0.1952, 0.4677, 0.8309], ["O", 0.5366, 0.6679, 0.6224], ["O", 0.5352, 0.062, 0.8442], ["Si", 0.7916, 0.2527, 0.8038], ["Al", 0.9286, 0.6612, 0.5305], ["Al", 0.4993, 0.0014, 0.8883], ["O", 0.1205, 0.3757, 0.87], ["O", 0.4278, 0.8548, 0.9782], ["O", 0.7344, 0.2525, 0.5137], ["O", 0.4053, 0.2538, 0.6542], ["Al", 0.0027, 0.6329, 0.8367], ["O", 0.0041, 0.2376, 0.6862], ["O", 0.6901, 0.5206, 0.7922], ["O", 0.0333, 0.5739, 0.5046], ["O", 0.9472, 0.6279, 0.5837], ["O", 0.4673, 0.6131, 0.7662], ["O", 0.4558, 0.9371, 0.5412], ["O", 0.8148, 0.6568, 0.6902], ["O", 0.6003, 0.4253, 0.5069], ["O", 0.629, 0.0095, 0.7326], ["O", 0.28, 0.2372, 0.8996], ["Al", 0.891, 0.492, 0.5922], ["Al", 0.8224, 0.7697, 0.7797], ["O", 0.7209, 0.8514, 0.8901], ["Al", 0.1407, 0.1175, 0.512], ["O", 0.9711, 0.4439, 0.636], ["Al", 0.3289, 0.1294, 0.674], ["O", 0.0386, 0.7201, 0.9385], ["O", 0.6798, 0.247, 0.9106], ["O", 0.0432, 0.0128, 0.5176], ["O", 0.3878, 0.4429, 0.9127], ["O", 0.8269, 0.6715, 0.9304], ["O", 0.103, 0.2459, 0.5313], ["O", 0.1807, 0.3747, 0.6669], ["Al", 0.9116, 0.1756, 0.8847], ["O", 0.1656, 0.6833, 0.0011], ["O", 0.5054, 0.4653, 0.8198], ["Si", 0.3091, 0.554, 0.907], ["O", 0.1699, 0.9467, 0.8738], ["Al", 0.4638, 0.6178, 0.5821], ["Al", 0.5323, 0.9145, 0.703], ["Al", 0.1248, 0.4569, 0.6303], ["O", 0.6431, 0.6362, 0.9867], ["O", 0.1563, 0.6014, 0.636], ["O", 0.6003, 0.0329, 0.9248], ["O", 0.7575, 0.1743, 0.7669], ["O", 0.2357, 0.8823, 0.5345], ["O", 0.056, 0.927, 0.8083], ["O", 0.9777, 0.5554, 0.8831], ["Al", 0.5592, 0.8299, 0.541], ["O", 0.0609, 0.1593, 0.8875], ["O", 0.799, 0.621, 0.511], ["O", 0.1535, 0.4042, 0.5808], ["O", 0.1639, 0.6787, 0.5576], ["O", 0.8546, 0.3725, 0.7972], ["O", 0.6009, 0.21, 0.6979], ["Al", 0.8409, 0.5139, 0.7835], ["O", 0.4659, 0.2784, 0.8629], ["O", 0.3059, 0.3148, 0.4992], ["Si", 0.6337, 0.4331, 0.8276], ["O", 0.8668, 0.8929, 0.967], ["O", 0.6604, 0.8201, 0.6805], ["Al", 0.0474, 0.6926, 0.6147], ["O", 0.592, 0.3111, 0.5779], ["O", 0.8138, 0.0881, 0.6931], ["Al", 0.216, 0.9939, 0.9188], ["O", 0.0081, 0.7473, 0.6633], ["O", 0.2815, 0.441, 0.791], ["O", 0.4972, 0.8468, 0.8882], ["O", 0.9515, 0.9205, 0.8811], ["O", 0.7499, 0.489, 0.5984], ["O", 0.9716, 0.5055, 0.9542], ["O", 0.6506, 0.8581, 0.4994], ["O", 0.8224, 0.0785, 0.9171], ["O", 0.7791, 0.2819, 0.6433], ["Al", 0.076, 0.5031, 0.752], ["O", 0.441, 0.0582, 0.707], ["Si", 0.4597, 0.669, 0.7198], ["O", 0.8701, 0.6505, 0.8106], ["O", 0.5128, 0.2143, 0.5123], ["O", 0.5565, 0.3962, 0.6452], ["O", 0.2288, 0.8563, 0.946], ["O", 0.9469, 0.7828, 0.7473], ["O", 0.6997, 0.7185, 0.7545], ["O", 0.1767, 0.0724, 0.9641], ["Si", 0.0614, 0.8864, 0.8544], ["Si", 0.6147, 0.7742, 0.8766], ["Al", 0.6799, 0.3766, 0.6165], ["Al", 0.5306, 0.1951, 0.8254], ["Si", 0.9497, 0.6185, 0.9273], ["O", 0.365, 0.919, 0.4687], ["Si", 0.6126, 0.2951, 0.5279], ["O", 0.1045, 0.3638, 0.7408], ["O", 0.4629, 0.3946, 0.7319], ["O", 0.0033, 0.2382, 0.603], ["O", 0.4688, 0.8031, 0.7288], ["Al", 0.7509, 0.3731, 0.9074], ["O", 0.2935, 0.0843, 0.5208], ["O", 0.0986, 0.313, 0.9406], ["Si", 0.6936, 0.1268, 0.931], ["O", 0.1353, 0.1329, 0.4595], ["O", 0.1107, 0.6169, 0.7182], ["O", 0.5052, 0.18, 0.7732], ["O", 0.2559, 0.5184, 0.5159], ["Al", 0.5998, 0.6468, 0.7897], ["O", 0.7282, 0.4656, 0.948], ["Al", 0.4181, 0.4625, 0.7753], ["O", 0.8462, 0.9776, 0.4889], ["Al", 0.7234, 0.5062, 0.4909], ["Al", 0.7019, 0.0042, 0.4971], ["O", 0.9424, 0.4024, 0.5545], ["O", 0.6181, 0.7382, 0.8294], ["O", 0.071, 0.7493, 0.8534], ["O", 0.8483, 0.9627, 0.5789], ["O", 0.2592, 0.5641, 0.863], ["Al", 0.1901, 0.707, 0.9486], ["O", 0.9572, 0.7987, 0.5263], ["O", 0.22, 0.1846, 0.7049], ["O", 0.2265, 0.8122, 0.6738], ["Si", 0.0432, 0.3166, 0.5657], ["Si", 0.716, 0.9906, 0.5856], ["Al", 0.714, 0.1547, 0.6633], ["O", 0.4789, 0.8882, 0.6531], ["O", 0.2048, 0.5439, 0.9407], ["Si", 0.5432, 0.1221, 0.7326], ["Al", 0.0109, 0.4189, 0.912], ["O", 0.4975, 0.6967, 0.5404], ["O", 0.5971, 0.6624, 0.9037], ["O", 0.3393, 0.6858, 0.9233], ["Si", 0.1661, 0.6168, 0.5122], ["O", 0.3988, 0.4806, 0.5835], ["Al", 0.9327, 0.2978, 0.6434], ["Al", 0.958, 0.6713, 0.7094], ["O", 0.1899, 0.7072, 0.4789], ["O", 0.4576, 0.2569, 0.9458], ["Al", 0.2142, 0.6622, 0.683]]}, "structure_after_r2scan": {"lattice_angstrom": [[11.81, 0.0, 0.0], [0.0, 11.81, 0.0], [0.0, 0.0, 33.072]], "sites_fractional": [["In", 0.9863, 0.0116, 0.4522], ["In", 0.2301, 0.2593, 0.4442], ["In", 0.9637, 0.4949, 0.4482], ["In", 0.2642, 0.7844, 0.4359], ["In", 0.4963, 0.005, 0.4341], ["In", 0.7411, 0.242, 0.4515], ["In", 0.4986, 0.4951, 0.4435], ["In", 0.7239, 0.7404, 0.4585], ["P", 0.1097, 0.3898, 0.4037], ["P", 0.3639, 0.1383, 0.3999], ["P", 0.109, 0.889, 0.4015], ["P", 0.3741, 0.6269, 0.4016], ["P", 0.6178, 0.3612, 0.4014], ["P", 0.8703, 0.1315, 0.4032], ["P", 0.6242, 0.8639, 0.4002], ["P", 0.8658, 0.6429, 0.405], ["In", 0.9981, 0.2495, 0.3581], ["In", 0.2451, 0.0022, 0.3573], ["In", 0.9984, 0.7498, 0.358], ["In", 0.2467, 0.5012, 0.3577], ["In", 0.4973, 0.2474, 0.355], ["In", 0.7491, 0.999, 0.3591], ["In", 0.5016, 0.7465, 0.3554], ["In", 0.7476, 0.5018, 0.361], ["P", 0.125, 0.125, 0.3125], ["P", 0.375, 0.375, 0.3125], ["P", 0.125, 0.625, 0.3125], ["P", 0.375, 0.875, 0.3125], ["P", 0.625, 0.125, 0.3125], ["P", 0.875, 0.375, 0.3125], ["P", 0.625, 0.625, 0.3125], ["P", 0.875, 0.875, 0.3125], ["In", 0.0, 0.0, 0.2678], ["In", 0.25, 0.25, 0.2678], ["In", 0.0, 0.5, 0.2678], ["In", 0.25, 0.75, 0.2678], ["In", 0.5, 0.0, 0.2678], ["In", 0.75, 0.25, 0.2678], ["In", 0.5, 0.5, 0.2678], ["In", 0.75, 0.75, 0.2678], ["P", 0.125, 0.375, 0.2232], ["P", 0.375, 0.125, 0.2232], ["P", 0.125, 0.875, 0.2232], ["P", 0.375, 0.625, 0.2232], ["P", 0.625, 0.375, 0.2232], ["P", 0.875, 0.125, 0.2232], ["P", 0.625, 0.875, 0.2232], ["P", 0.875, 0.625, 0.2232], ["In", 0.0, 0.25, 0.1785], ["In", 0.25, 0.0, 0.1785], ["In", 0.0, 0.75, 0.1785], ["In", 0.25, 0.5, 0.1785], ["In", 0.5, 0.25, 0.1785], ["In", 0.75, 0.0, 0.1785], ["In", 0.5, 0.75, 0.1785], ["In", 0.75, 0.5, 0.1785], ["P", 0.125, 0.125, 0.1339], ["P", 0.375, 0.375, 0.1339], ["P", 0.125, 0.625, 0.1339], ["P", 0.375, 0.875, 0.1339], ["P", 0.625, 0.125, 0.1339], ["P", 0.875, 0.375, 0.1339], ["P", 0.625, 0.625, 0.1339], ["P", 0.875, 0.875, 0.1339], ["In", 0.0028, 0.0027, 0.0903], ["In", 0.2597, 0.242, 0.0882], ["In", 0.0041, 0.4942, 0.0882], ["In", 0.2492, 0.7456, 0.0876], ["In", 0.5027, 0.9983, 0.0904], ["In", 0.7596, 0.2438, 0.0878], ["In", 0.5034, 0.4935, 0.09], ["In", 0.7575, 0.7432, 0.0906], ["P", 0.128, 0.3563, 0.0416], ["P", 0.381, 0.1105, 0.041], ["P", 0.1219, 0.8785, 0.0462], ["P", 0.3778, 0.613, 0.0455], ["P", 0.6203, 0.3585, 0.045], ["P", 0.9027, 0.1319, 0.0397], ["P", 0.6369, 0.8769, 0.0489], ["P", 0.8825, 0.6248, 0.0433], ["In", 0.0718, 0.1973, 0.9901], ["In", 0.277, 0.954, 0.9997], ["In", 0.9849, 0.7739, 0.9981], ["In", 0.2175, 0.516, 0.0043], ["In", 0.5204, 0.2196, 0.9965], ["In", 0.7712, 0.9928, 0.0067], ["In", 0.5157, 0.7413, 0.0095], ["In", 0.7391, 0.5002, 0.0089], ["Al", 0.4403, 0.3302, 0.6077], ["Al", 0.2782, 0.3969, 0.5489], ["O", 0.9093, 0.5317, 0.7408], ["O", 0.3302, 0.6204, 0.6973], ["O", 0.9358, 0.0374, 0.7443], ["O", 0.6277, 0.8549, 0.5881], ["O", 0.8791, 0.3143, 0.9033], ["Al", 0.3701, 0.2007, 0.5272], ["O", 0.2736, 0.0191, 0.6418], ["Al", 0.9507, 0.911, 0.7684], ["Al", 0.9499, 0.0835, 0.6951], ["O", 0.0601, 0.526, 0.8042], ["O", 0.6772, 0.1326, 0.9808], ["Si", 0.3322, 0.9423, 0.5158], ["O", 0.816, 0.4124, 0.4644], ["Si", 0.1324, 0.2534, 0.8952], ["O", 0.8318, 0.1708, 0.839], ["Al", 0.8238, 0.9085, 0.9123], ["Al", 0.3709, 0.8288, 0.9248], ["O", 0.3513, 0.9824, 0.9115], ["Si", 0.1216, 0.2838, 0.7014], ["O", 0.7969, 0.9092, 0.7797], ["Si", 0.1986, 0.7955, 0.5707], ["Al", 0.0741, 0.8675, 0.6549], ["O", 0.6882, 0.4489, 0.8676], ["O", 0.3434, 0.2685, 0.5728], ["Al", 0.9147, 0.9288, 0.5343], ["O", 0.6354, 0.5888, 0.4578], ["O", 0.0196, 0.9924, 0.6656], ["O", 0.6423, 0.2864, 0.8176], ["O", 0.6399, 0.078, 0.4577], ["O", 0.0886, 0.8243, 0.6009], ["O", 0.5605, 0.6161, 0.7001], ["Al", 0.4882, 0.3241, 0.6883], ["Al", 0.6812, 0.6059, 0.9361], ["Al", 0.5674, 0.7925, 0.6323], ["Si", 0.3893, 0.2991, 0.9027], ["Al", 0.3161, 0.8813, 0.6423], ["Al", 0.7719, 0.033, 0.7459], ["Si", 0.6752, 0.6916, 0.7033], ["O", 0.6552, 0.0377, 0.5455], ["O", 0.6667, 0.0508, 0.6255], ["O", 0.3075, 0.794, 0.599], ["Al", 0.1771, 0.4585, 0.8298], ["O", 0.523, 0.6601, 0.6209], ["O", 0.521, 0.0513, 0.8416], ["Si", 0.7772, 0.2433, 0.8036], ["Al", 0.9222, 0.6551, 0.5294], ["Al", 0.4845, 0.9936, 0.8861], ["O", 0.1021, 0.3677, 0.8682], ["O", 0.4166, 0.8492, 0.9759], ["O", 0.7282, 0.2412, 0.514], ["O", 0.3928, 0.2488, 0.6546], ["Al", 0.986, 0.6241, 0.8358], ["O", 0.9903, 0.2295, 0.6857], ["O", 0.6753, 0.5084, 0.7907], ["O", 0.0258, 0.5662, 0.5041], ["O", 0.9347, 0.6202, 0.5824], ["O", 0.449, 0.6051, 0.7661], ["O", 0.4448, 0.9246, 0.5403], ["O", 0.7945, 0.6483, 0.6886], ["O", 0.5976, 0.4164, 0.5073], ["O", 0.6143, 0.0014, 0.7317], ["O", 0.2652, 0.2324, 0.896], ["Al", 0.8789, 0.4837, 0.5906], ["Al", 0.8008, 0.7595, 0.7803], ["O", 0.7065, 0.8451, 0.8896], ["Al", 0.1325, 0.1108, 0.5129], ["O", 0.958, 0.4361, 0.6346], ["Al", 0.315, 0.1256, 0.674], ["O", 0.0272, 0.7129, 0.937], ["O", 0.6624, 0.2426, 0.9117], ["O", 0.0324, 0.009, 0.5191], ["O", 0.3736, 0.4385, 0.9074], ["O", 0.815, 0.6662, 0.9287], ["O", 0.0935, 0.2413, 0.5301], ["O", 0.1656, 0.367, 0.6663], ["Al", 0.8965, 0.1665, 0.8848], ["O", 0.1557, 0.6786, 0.9994], ["O", 0.4936, 0.4635, 0.8196], ["Si", 0.2926, 0.5485, 0.9044], ["O", 0.1528, 0.9376, 0.8731], ["Al", 0.4623, 0.6015, 0.5799], ["Al", 0.5155, 0.9067, 0.7028], ["Al", 0.1122, 0.4505, 0.6299], ["O", 0.6361, 0.6344, 0.9861], ["O", 0.1408, 0.5959, 0.6354], ["O", 0.5814, 0.0304, 0.9231], ["O", 0.7447, 0.1645, 0.7666], ["O", 0.2223, 0.8728, 0.5315], ["O", 0.0404, 0.9199, 0.807], ["O", 0.9636, 0.5469, 0.8822], ["Al", 0.5491, 0.8187, 0.5405], ["O", 0.0457, 0.1516, 0.8864], ["O", 0.7932, 0.6152, 0.5094], ["O", 0.1439, 0.3965, 0.5807], ["O", 0.1556, 0.6719, 0.5556], ["O", 0.8412, 0.3621, 0.7961], ["O", 0.5879, 0.2023, 0.6972], ["Al", 0.825, 0.5034, 0.7828], ["O", 0.4552, 0.2696, 0.8619], ["O", 0.2981, 0.3046, 0.4997], ["Si", 0.6204, 0.4234, 0.8271], ["O", 0.8574, 0.8877, 0.9659], ["O", 0.6421, 0.8123, 0.6806], ["Al", 0.0312, 0.6851, 0.6145], ["O", 0.5822, 0.2997, 0.5777], ["O", 0.7989, 0.0807, 0.6927], ["Al", 0.2021, 0.9854, 0.9175], ["O", 0.9881, 0.7414, 0.6622], ["O", 0.27, 0.4261, 0.7925], ["O", 0.4841, 0.8392, 0.8864], ["O", 0.9335, 0.9194, 0.8791], ["O", 0.7375, 0.478, 0.5956], ["O", 0.958, 0.499, 0.9533], ["O", 0.6405, 0.8506, 0.4991], ["O", 0.8054, 0.0716, 0.9167], ["O", 0.7675, 0.2724, 0.6421], ["Al", 0.0549, 0.4971, 0.7503], ["O", 0.427, 0.0518, 0.7062], ["Si", 0.4408, 0.663, 0.7202], ["O", 0.853, 0.6394, 0.8098], ["O", 0.5058, 0.2067, 0.5111], ["O", 0.5468, 0.3874, 0.6447], ["O", 0.2162, 0.8495, 0.9449], ["O", 0.9253, 0.7722, 0.7469], ["O", 0.6808, 0.7064, 0.7541], ["O", 0.167, 0.0676, 0.9621], ["Si", 0.0436, 0.8807, 0.8533], ["Si", 0.6018, 0.7666, 0.876], ["Al", 0.6693, 0.3672, 0.6158], ["Al", 0.5165, 0.1855, 0.8242], ["Si", 0.9374, 0.6119, 0.9263], ["O", 0.3563, 0.9149, 0.4678], ["Si", 0.6063, 0.2863, 0.5277], ["O", 0.0885, 0.3587, 0.7399], ["O", 0.4505, 0.389, 0.7317], ["O", 0.9923, 0.2314, 0.602], ["O", 0.451, 0.7969, 0.729], ["Al", 0.7368, 0.3663, 0.9074], ["O", 0.2854, 0.0758, 0.521], ["O", 0.086, 0.3062, 0.939], ["Si", 0.6774, 0.1206, 0.9307], ["O", 0.1294, 0.1231, 0.4601], ["O", 0.0901, 0.6108, 0.7167], ["O", 0.4903, 0.1737, 0.772], ["O", 0.2482, 0.5079, 0.5159], ["Al", 0.5818, 0.6324, 0.7906], ["O", 0.7154, 0.4614, 0.9472], ["Al", 0.4036, 0.4536, 0.7755], ["O", 0.8376, 0.9688, 0.4887], ["Al", 0.7167, 0.499, 0.4906], ["Al", 0.6936, 0.9967, 0.4974], ["O", 0.9337, 0.396, 0.5531], ["O", 0.6084, 0.7286, 0.8286], ["O", 0.048, 0.7436, 0.8522], ["O", 0.8346, 0.9497, 0.5785], ["O", 0.234, 0.5599, 0.8616], ["Al", 0.1782, 0.7006, 0.9471], ["O", 0.9512, 0.7924, 0.524], ["O", 0.2061, 0.1788, 0.7051], ["O", 0.2057, 0.809, 0.6724], ["Si", 0.0338, 0.3103, 0.5651], ["Si", 0.7026, 0.9802, 0.5856], ["Al", 0.6999, 0.1467, 0.6628], ["O", 0.4609, 0.8797, 0.6531], ["O", 0.1942, 0.5368, 0.94], ["Si", 0.5296, 0.1144, 0.7319], ["Al", 0.9955, 0.4108, 0.9114], ["O", 0.4912, 0.6836, 0.5387], ["O", 0.5838, 0.6549, 0.903], ["O", 0.3246, 0.6803, 0.92], ["Si", 0.1593, 0.6068, 0.5112], ["O", 0.3926, 0.4684, 0.5824], ["Al", 0.9207, 0.2893, 0.6425], ["Al", 0.9366, 0.6638, 0.7083], ["O", 0.1829, 0.6893, 0.4751], ["O", 0.4355, 0.2572, 0.9456], ["Al", 0.1955, 0.6589, 0.6827]]}, "definitions": "The barrier for holes is the channel's valence edge less the insulator's, and that for electrons is the insulator's conduction edge less the channel's. By our own rule, the glass's valence edge passes over one filled level for every 20 anions, which in oxides usually puts it 0.2 to 0.7 eV under the highest, and with nitrogen can put it further. Its conduction edge passes over up to as many empty levels that are spread over fewer than ten atoms.", "run_times": ["r²SCAN and HSE06 on the channel's crystal in our DFT code (8 atoms): 28 s on 16 vCPUs (AMD EPYC).", "melt, quench and vibrations of the glass with PET-MAD, 6 runs (122 atoms): 1,939 to 2,261 s each on 4 vCPUs (AMD EPYC, Intel Xeon).", "r²SCAN relaxation of the glass in our DFT code, 6 runs (122 atoms): 97 to 336 s each on 16 vCPUs (AMD EPYC, Intel Xeon).", "levels of the glass in our DFT code, once with HSE06 and twice with dielectric-dependent PBE0, 6 runs (122 atoms): 254 to 381 s each on 16 vCPUs (Intel Xeon).", "melt and quench of the insulator on the channel with PET-MAD, 10 runs (267 atoms): 795 to 1,652 s each on 16 vCPUs (AMD EPYC, Intel Xeon).", "r²SCAN relaxation of the stack in our DFT code, 10 runs (267 atoms): 190 to 432 s each on 16 vCPUs (AMD EPYC, Intel Xeon)."]}